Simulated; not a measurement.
{"formula": "Ca2Zn10Al", "space_group": "Pnnm", "property": "relaxed structure and formation energy", "method": {"name": "r²SCAN", "program": "dft", "known_error": "On alloys and other crystals with few anions or none in our tests, it missed measured formation enthalpies by 0.05 eV per atom and volumes by 1.5% on average. Its competing phases and elements may have used any of our builds. Put on one zero, their energies agreed within 0.13 meV per atom in nine of ten, but about one magnetic run in fifty ended in another state."}, "notes": ["A learned potential took the relaxation's first steps, and DFT finished it. No distortion of lower symmetry was looked for, except any that an order of spins or orbitals brings, so the crystal may be unstable against one.", "The hull is built from a list of measured and predicted phases of these elements, in the same method. Most of those were relaxed by a learned potential and then loosely by DFT, which in a few left the potential's cell as it was.", "The states at the Fermi level are averaged over about 0.1 eV.", "A label such as Zn1 counts that element's sites, in the structure's order.", "The formation energy is relative to fcc Ca, hcp Zn and fcc Al.", "Our list of phases has no other structure of this formula, so none was compared."], "values": {"formation_energy_eV_per_atom": -0.204, "energy_above_hull_meV_per_atom": 60, "cohesive_energy_eV_per_atom": 1.93, "band_gap_eV": 0.0, "states_at_fermi_level_per_eV_per_atom": 0.25, "unenhanced_sommerfeld_coefficient_mJ_per_K2_per_mol_of_atoms": 0.58, "density_g_per_cm3": 5.48, "volume_Å3_per_atom": 17.73, "magnetic_order": "none", "dimensions_of_bonding": 3, "is_polar": false, "nearest_neighbours_Å": {"Zn–Zn": 2.3, "Zn–Al": 2.41, "Ca–Zn": 2.98}, "neighbours": {"Ca": "14 Zn at 2.98 to 3.46 Å and 2 Al at 3.47 Å", "Zn1": "8 Zn at 2.55 to 3.04 Å, 1 Al at 2.69 Å and 3 Ca (2 at 3.16 and 1 at 3.40 Å)", "Zn2": "6 Zn (5 at 2.30 to 2.63 and 1 at 3.04 Å), 1 Al at 2.41 Å and 2 Ca at 2.98 Å", "Zn3": "9 Zn at 2.60 to 3.00 Å and 3 Ca (1 at 3.12 and 2 at 3.36 Å)", "Zn4": "7 Zn at 2.55 to 2.76 Å, 1 Al at 2.65 Å and 3 Ca (1 at 3.33, 1 at 3.38 and 1 at 3.46 Å)", "Al": "8 Zn (2 at 2.41, 4 at 2.65 and 2 at 2.69 Å) and 4 Ca at 3.47 Å [distorted icosahedron]"}, "lowest_mixture_of_other_formulas": [{"formula": "CaZn5", "space_group": "P6/mmm", "share_of_atoms": 0.603, "formation_energy_eV_per_atom": -0.263, "structure_is_from": "the Materials Project"}, {"formula": "Ca4Zn51", "space_group": "R-3", "share_of_atoms": 0.205, "formation_energy_eV_per_atom": -0.196, "structure_is_from": "the Materials Project"}, {"formula": "CaZn2Al2", "space_group": "I4/mmm", "share_of_atoms": 0.192, "formation_energy_eV_per_atom": -0.338, "structure_is_from": "the Materials Project"}], "energy_above_that_mixture_meV_per_atom": 60}, "structure": {"cell": {"a": 7.128, "b": 12.164, "c": 5.315}, "sites": [["Ca", "4g", 0.2386, 0.3998, 0], ["Zn", "4g", 0.113, 0.7886, 0], ["Zn", "4g", 0.3386, 1.0008, 0], ["Zn", "4g", 0.4969, 0.1932, 0], ["Zn", "8h", 0.1812, 0.1526, 0.26], ["Al", "2a", 0, 0, 0]], "relaxed_in": "r²SCAN", "before_relaxation": {"source": "a calculated one from the Alexandria database", "space_group": "Pnnm", "cell": {"a": 7.209, "b": 12.272, "c": 5.437}, "sites": [["Ca", "4g", 0.2434, 0.3994, 0], ["Zn", "4g", 0.1111, 0.7874, 0], ["Zn", "4g", 0.3375, 0.9975, 0], ["Zn", "4g", 0.4946, 0.1938, 0], ["Zn", "8h", 0.1805, 0.1512, 0.262], ["Al", "2a", 0, 0, 0]]}}, "notes_on_the_results": {"notes": ["No lower state came from starting with parallel spins."]}, "run_times": {"relaxation_and_ground_state": ["The learned potential PET-MAD, first guess at the structure, which DFT may not use (26 atoms): 15 s on 4 vCPUs (Intel Xeon).", "r²SCAN single point (26 atoms, 24 k-points, spin-polarised): 50 s on 4 vCPUs (Intel Xeon).", "r²SCAN single point, 4 runs (26 atoms): from 13 s (105 k-points, light settings) to 35 s (210 k-points) on 16 vCPUs (Intel Xeon), summing to 90 s.", "r²SCAN relaxation (26 atoms, 108 k-points, 5 steps): 12 s on 16 vCPUs (AMD EPYC).", "r²SCAN single point with band energies (26 atoms, 108 k-points, bands at 108 k-points): 44 s on 16 vCPUs (AMD EPYC).", "Together these used 43 vCPU-minutes."]}}